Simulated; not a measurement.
{"formula": "RbAgBaBr4", "space_group": "P2_1/m", "property": "spin–orbit splittings at the band edges", "method": {"name": "r²SCAN with spin–orbit coupling", "program": "dft", "known_error": "In our tests on 11 semiconductors with no atom heavier than tellurium, r²SCAN's split-off energies were typically 5% under the measured ones (in Carrier and Wei, arXiv:cond-mat/0403409), while its gaps are usually too narrow, and its spin splittings have had only one test against measurement (Sakano et al., arXiv:1205.3005)."}, "notes": ["The bands, and so the gap, were made self-consistent with spin–orbit coupling, with no atom moved.", "The crystal has an inversion, which with time reversal keeps every level twofold, so no band's spins are split.", "Coordinates of k are in the reciprocal axes of the conventional cell.", "The remaining notes are on the crystal's structure and ground state.", "r²SCAN+rVV10 puts Cu's and Ag's filled d levels too high, so such a compound's gap is typically 1 to 2 eV too narrow, and can close."], "structure": {"cell": {"a": 7.411, "b": 7.295, "c": 9.369, "beta": 109}, "sites": [["Rb", "2e", 0.2316, 0.25, 0.0559], ["Ag", "2e", 0.7593, 0.25, 0.6921], ["Ba", "2e", 0.2403, 0.25, 0.5601], ["Br", "2e", 0.5654, 0.25, 0.3983], ["Br", "2e", 0.576, 0.25, 0.8854], ["Br", "4f", 0.0254, 0.513, 0.733]], "relaxed_in": "r²SCAN+rVV10", "starting_structure": "a calculated one from the Alexandria database"}, "values": {"r²SCAN_gap_without_the_coupling_eV": 3.4, "r²SCAN_gap_with_the_coupling_eV": 3.39, "valence_top_at": "zone-boundary point k = (0.5, 0, 0)", "conduction_bottom_at": "Γ", "valence_spin_splitting_meV": 0, "valence_spin_splitting_coefficient_α_eV_Å": 0, "conduction_spin_splitting_meV": 0, "conduction_spin_splitting_coefficient_α_eV_Å": 0}, "ground_state": {"method": "r²SCAN+rVV10", "program": "dft", "energy_above_hull_meV_per_atom": 47, "magnetic_order": "none"}, "notes_on_the_results": {"notes": ["Without the coupling, neither edge is a threefold level that lies clear of the other bands, so no split-off energy is given."]}, "run_times": {"this_property": ["r²SCAN single point (14 atoms, 24 k-points): 27 s on 4 vCPUs (Intel Xeon).", "r²SCAN single point (14 atoms, 90 k-points): 21 s on 16 vCPUs (Intel Xeon).", "r²SCAN single point with band energies (14 atoms, 24 k-points, bands at 76 k-points): 12 s on 16 vCPUs (Intel Xeon).", "r²SCAN single point with band energies (14 atoms, 24 k-points, bands at 20 k-points): 20 s on 4 vCPUs (Intel Xeon).", "r²SCAN+SOC single point with band energies (14 atoms, 24 k-points, with a search for the band edges over many further k-points): 39 s on 16 vCPUs (Intel Xeon).", "Together these used 22 vCPU-minutes."]}}